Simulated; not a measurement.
{"formula": "Mg2VF6", "space_group": "P4_2/mnm", "property": "magnetic ordering temperature, exchange couplings and magnons", "method": {"name": "r²SCAN+U (U = 1 eV on V) fit to collinear orders' energies, with a classical Monte Carlo", "program": "The DFT code and UppASD 6.0.2", "known_error": "On oxides and fluorides with a U it was mostly too low, and came within a quarter of the measured ordering temperature for 7 of 9 in our first test but only 1 of 11 in a second, where it gave 0.1 to 2 times the measured one, and it was far too high for a ferromagnetic iodide."}, "notes": ["These values belong to the calculated collinear order, which may well not be the real one, and another order would have others.", "The couplings are from the energies of collinear orders, with the relaxed crystal held. 13 runs were made, in cells of up to 36 atoms. The k-meshes have 24 to 75 points.", "The model leaves out anisotropy, which can hold a collinear order against a small gain.", "The Curie–Weiss temperature is much rougher than an ordering temperature, and can have the wrong sign where couplings compete.", "A coupling's neighbours are the number of such pairs that an atom of its first site has, on average.", "With the same couplings, quantum spins S would have mean-field and Curie–Weiss temperatures (S + 1)/S times as large as these classical ones.", "With a U the couplings and magnons may still be too strong. Classical spins order too low, which can hide that in the temperature.", "The remaining notes are on the crystal's structure and ground state.", "In our tests on five chlorides and bromides, the gap in r²SCAN with a U was up to 1.5 eV too narrow. We have tested no fluoride, whose gap may be several eV too narrow.", "r²SCAN+U can choose the wrong magnetic order, or give one to a crystal that really has none."], "caution": "Some of these results are doubtful; see the notes after them.", "structure": {"cell": {"a": 4.692, "c": 9.321}, "sites": [["Mg", "4e", 0, 0, 0.3332], ["V", "2a", 0, 0, 0], ["F", "4f", 0.3116, 0.3116, 0], ["F", "8j", 0.2996, 0.2996, 0.3265]], "relaxed_in": "r²SCAN+U (U = 1 eV on V)", "starting_structure": "a calculated one from the Alexandria database"}, "values": {"curie_temperature_K": null, "mean_field_temperature_K": null, "curie_weiss_temperature_K": 0.46, "model_keeps_the_order": false, "magnon_bandwidth_meV": null, "mean_spins_with_what_they_induce_μB": {"V": 3.0}, "chief_couplings": [{"pair": "V–V", "distance_Å": 4.69, "neighbours": 4, "J_meV": 0.05}, {"pair": "V–V", "distance_Å": 5.72, "neighbours": 8, "J_meV": 0.0}, {"pair": "V–V", "distance_Å": 6.64, "neighbours": 2, "J_meV": -0.03}]}, "ground_state": {"method": "r²SCAN+U", "program": "dft", "energy_above_hull_meV_per_atom": 4, "magnetic_order": "ferromagnetic", "kind_of_order_is_decided_in_this_method": false}, "notes_on_the_results": {"notes": ["They are fitted to E = −Σ J e·e over pairs of unit vectors, so a positive J favours parallel spins. There are 4 couplings, out to 9.3 Å, which take in those of longer bonds. Of the couplings, 1 is too small to tell from none, and taken as none. The fit has no separate term for 2 bonds within that reach. The fit misses the energies by 0.00 meV per spin, where those energies span 0.19 meV per spin.", "All of one atom's couplings add up to: V +0.12 meV.", "Cooled in UppASD, the model ends in a spiral or canted state, 0.01 meV per spin below this order. That gain is 11.6% of the cooled state's energy. In that state the V–V pairs at 4.69 Å that are parallel in this order have a mean cosine of +0.71, and the V–V pairs at 6.64 Å that are parallel in this order have a mean cosine of 0.00.", "In a classical Monte Carlo (UppASD) the cooled state orders at 0.15 K, against 0.51 K in mean field. Since that state isn't the collinear order that was calculated, neither of its temperatures is given as a value. In one direction its order has next to no stiffness, since its layers or chains are hardly coupled or since couplings cancel, and a lone layer or chain of such spins never quite orders. So the Monte Carlo's figure is only an estimate: the temperature at which the order spreads across the finite sample that was simulated, or across one of its layers. Whether and where the real crystal orders would depend on its anisotropy and on quantum fluctuations, which are left out.", "The remaining notes are on the crystal's structure and ground state.", "The magnetic order is undecided, since the lowest states are too close to rank with confidence.", "The gap depends on the order: in r²SCAN+U and on the same k-points, another state, with opposed spins and no net moment, has a gap that is 0.16 eV wider."]}, "run_times": {"this_property": ["r²SCAN+U single point, 3 runs (36 atoms, spin-polarised): from 9 s (24 k-points) to 15 s (32 k-points) on 16 vCPUs (AMD EPYC), summing to 35 s.", "r²SCAN+U single point, 10 runs (spin-polarised): from 14 s (18 atoms, 75 k-points) to 30 s (36 atoms, 24 k-points) on 4 vCPUs (AMD EPYC), summing to 3.8 min.", "UppASD, classical Heisenberg Monte Carlo temperature scan with the model's ground state (2 spins and 14 couplings per cell, supercells of some thousands of spins): 33 s on 16 vCPUs (AMD EPYC).", "Together these used 33 vCPU-minutes."]}}